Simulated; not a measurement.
{"formula": "In5Bi2Te", "space_group": "Cm", "property": "Bader charges", "method": {"name": "r²SCAN+rVV10, with Bader's analysis of the density", "program": "our DFT code", "known_error": "In our tests on over 100 crystals, our DFT code's and VASP's mean charges of an element differed by 0.01 e in the median, and by about 0.3 e at most, in perchlorates, where our DFT code's match a calculation with all the electrons."}, "notes": ["Sites are numbered by element in the order of the structure's list, and are given only where an element's atoms differ by 0.05 e or more.", "A Bader charge is not an oxidation state: in a salt it's usually smaller, and in an alloy it also counts how the atoms share the space.", "Our own script averages the atoms' charges, and gives any maximum of the density on a bond between two like atoms of a non-metal or metalloid to those atoms.", "Electrons between the atoms, as in an electride, count as an atom's unless the density has a maximum there.", "The values leave out spin–orbit coupling."], "caution": "The crystal's structure or ground state is in some doubt; see the notes after the results.", "values": {"mean_charges_e": {"In": 0.24, "Bi": -0.25, "Te": -0.73}, "charges_of_unlike_sites_e": {"In1": 0.25, "In2": 0.18, "In3": 0.3, "In4": 0.24}, "mean_basin_volumes_Å3": {"In": 26.0, "Bi": 33.0, "Te": 36.1}}, "structure": {"cell": {"a": 6.726, "b": 12.148, "c": 6.58, "beta": 120.36}, "sites": [["In", "2a", 0, 0, 0], ["In", "2a", 0.0185, 0, 0.503], ["In", "2a", 0.5094, 0, 0.9249], ["In", "4b", 0.0085, 0.2434, 0.3708], ["Bi", "4b", 0.0087, 0.2471, 0.8775], ["Te", "2a", 0.5139, 0, 0.3897]], "relaxed_in": "r²SCAN+rVV10", "starting_structure": "a calculated one from the Alexandria database"}, "ground_state": {"method": "r²SCAN+rVV10", "program": "our DFT code", "energy_above_hull_meV_per_atom": 45, "magnetic_order": "none"}, "notes_on_the_results": {"notes": ["The remaining notes are on the crystal's structure and ground state.", "The crystal's relaxation moved far from the starting structure."]}, "run_times": {"this_property": ["Our DFT code, r²SCAN+rVV10 single point with Bader charges (8 atoms, 480 k-points): 21 s on 16 vCPUs (AMD EPYC)."]}}